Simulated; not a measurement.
{"formula": "Rh2PtBi4", "space_group": "Fdd2", "property": "electric field gradients and quadrupole couplings", "method": {"name": "r²SCAN", "program": "dft", "known_error": "These runs use's own PAW data, which differ from the ground state's."}, "notes": ["Spin–orbit coupling is left out, which can move the gradients at and beside Pt and Bi. In our tests it moved some heavy elements' by next to nothing, and Bi's in Bi₂Se₃ by over half.", "We haven't compared a gradient at Pt with measurement, so the known error doesn't cover it."], "caution": "Some of these results are doubtful; see the notes after them.", "values": {"sites": {"Rh": {"Vzz_1e21_V_per_m2": 1.97, "asymmetry": 0.92}, "Pt": {"Vzz_1e21_V_per_m2": -11.8, "asymmetry": 0.64}, "Bi1": {"Vzz_1e21_V_per_m2": 22.4, "asymmetry": 0.39, "Vzz_axis": "at 80° to its shortest bond (to Rh)", "isotope": "209Bi", "quadrupole_coupling_size_MHz": 228, "highest_NQR_line_MHz": 37.6}, "Bi2": {"Vzz_1e21_V_per_m2": 47.5, "asymmetry": 0.51, "Vzz_axis": "at 88° to its shortest bond (to Rh)", "isotope": "209Bi", "quadrupole_coupling_size_MHz": 484, "highest_NQR_line_MHz": 79.0}}}, "structure": {"cell": {"a": 11.408, "b": 14.111, "c": 8.268}, "sites": [["Rh", "16b", -0.0011, 0.2453, 0], ["Pt", "8a", 0, 0, 0.7636], ["Bi", "16b", 0.1215, 0.4206, 0.9945], ["Bi", "16b", 0.1241, 0.1675, 0.2583]], "relaxed_in": "r²SCAN", "starting_structure": "a calculated one from the Alexandria database"}, "ground_state": {"method": "r²SCAN", "program": "dft", "energy_above_hull_meV_per_atom": 46, "magnetic_order": "none"}, "notes_on_the_results": {"notes": ["The gradients are for atoms at rest. Vzz is the tensor's principal value of largest size. A coupling is the size of eQVzz/h, for the isotope's tabulated quadrupole moment Q (Stone, IAEA, INDC(NDS)-0833, 2021, and for Bi arXiv:2503.19488). A site's number counts its element's sites in the structure's order.", "By Löwdin's projections in the DFT code, Bi1's p orbital along the axis of Vzz holds 1.00 electrons, and the two across it 1.06 each on average; Bi2's p orbital along the axis of Vzz holds 0.95 electrons, and the two across it 1.09 each on average. These counts move charge from anions to cations, so they compare only between sites with like neighbours, and to about 0.03 electron. In our tests an imbalance of under 0.2 electron followed the gradient poorly.", "The gradient at Pt is what is left of large parts that cancel.", "At Rh and Pt, a coarser mesh of k-points may change the gradient by up to a quarter, or by 0.04 × 10²¹ V/m² where it is small.", "Where the asymmetry is near 1, Vzz's sign and axis say little."]}, "run_times": {"this_property": ["r²SCAN single point with electric field gradients (14 atoms, 576 k-points): 2.7 min on 4 vCPUs (Intel Xeon).", "r²SCAN single point with electric field gradients on a coarser k-mesh as a check (14 atoms, 288 k-points): 2.6 min on 4 vCPUs (Intel Xeon).", "r²SCAN single point (14 atoms, 288 k-points): 25 s on 16 vCPUs (AMD EPYC).", "Together these used 28 vCPU-minutes."]}}